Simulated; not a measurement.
{"formula": "CaCuO2", "space_group": "P4/mmm", "property": "surface energy and band edges", "of": {"face": "(0 0 1)", "termination": "half a plane of Ca, with CuO2 at 1.58 Å beneath it as cut"}, "method": {"name": "r²SCAN on a slab", "program": "dft", "known_error": "Magnets with a gap are untested, and on ten faces of other crystals ionisation energies were on average 0.8 eV too low in r²SCAN and 0.4 eV off in HSE06, and up to 1.7 and 1.1 too low."}, "notes": ["The slab was started in the crystal's magnetic order, and no other was tried at the face.", "The band edges given are the crystal's own.", "The surface stress is rough: in our test on one face of a metal, it went from 0.8 to 1.9 N/m with the mesh and the thickness.", "The moments are sizes, for each element's outermost atoms, however deep those lie. Each is within a sphere whose radius is about 0.4 of its atom's shortest bond, so a change in that bond at the face changes the value by that alone.", "The cut leaves half of one plane on each side, and a face that ends in a whole plane can have very different values.", "The cut breaks 27.2 Ca–O (2.49 Å) bonds per nm², for the two new faces together.", "The slab's atoms weren't shaken in DFT, so any distortion that orders the orbitals at the face may have been missed. In our tests with a U on six faces whose ions have a choice of orbitals, shaking lowered two surface energies, by 12 and 23%.", "The slab is bare and stoichiometric. A learned potential (PET-OMat) chose its cut and starting positions, from which r²SCAN relaxed it, with its middle held. A reconstruction may have been missed.", "The remaining notes are on the crystal's structure and ground state.", "A non-collinear magnetic order, of which none was calculated, may be lower.", "r²SCAN can choose the wrong magnetic order, or give one to a crystal that really has none."], "caution": "Some of these results are doubtful; see the notes after them.", "values": {"surface_energy_J_per_m2": 1.36, "ionisation_energy_eV": 1.27, "electron_affinity_eV": 1.07, "work_function_eV": 1.21, "gap_at_face_eV": 0.0, "tensile_surface_stress_averaged_over_directions_N_per_m": -1.0, "outer_atoms_move_out_from_slab_middle_A": {"Ca": -0.39}, "moment_within_spheres_of_topmost_atoms_μB": {"Cu": 0.47}, "their_moment_within_spheres_in_the_crystal_μB": {"Cu": 0.47}}, "structure": {"cell": {"a": 3.833, "c": 3.165}, "sites": [["Ca", "1a", 0, 0, 0], ["Cu", "1d", 0.5, 0.5, 0.5], ["O", "2e", 0, 0.5, 0.5]], "relaxed_in": "r²SCAN", "starting_structure": "a calculated one from the Materials Project", "slab": {"atoms": 48, "thickness_A": 19.0, "surface_cell": {"a": 5.42, "b": 5.42, "gamma": 90.0}}}, "ground_state": {"method": "r²SCAN", "program": "dft", "energy_above_hull_meV_per_atom": 8, "magnetic_order": "antiferromagnetic"}, "notes_on_the_results": {"notes": ["The ionisation energy lies outside the usual range, so it may be wrong.", "The slab has next to no gap. That may be because its faces have states of their own, but also because its d or f electrons have filled other orbitals than in the crystal, so all its values are doubtful.", "A calculation of the band edges in HSE06 failed, since the slab's spins changed in one of its runs.", "Another cut of this face gives 1.37 J/m².", "The remaining notes are on the crystal's structure and ground state.", "Learned potentials relaxed some other structures of this formula and put them higher, and DFT didn't calculate them, so one may still be lower.", "Without a U, the gap in r²SCAN of a compound with moments on an open d shell can be several times too narrow."]}, "run_times": {"this_property": ["The learned potential PET-OMat, first guess at the structure, which DFT may not use (8 atoms): 8 s on 4 vCPUs (AMD EPYC).", "The learned potential PET-OMat, screening and relaxations of candidate slabs, 3 runs (at most 96 atoms): from 22 s (1 face) to 3.4 min (12 faces) on 16 vCPUs, summing to 4.8 min.", "r²SCAN relaxation in a fixed cell, 9 runs (spin-polarised, cell with vacuum): from 1.7 min (32 atoms, 25 k-points, 4 steps) to 18 min (96 atoms, 10 k-points, 6 steps) on 16 vCPUs (AMD EPYC), summing to 57 min.", "r²SCAN single point, 13 runs (spin-polarised): from 28 s (8 atoms, 450 k-points) to 17 min (96 atoms, 18 k-points, cell with vacuum) on 16 vCPUs (AMD EPYC), summing to 61 min.", "r²SCAN single point, 5 runs (spin-polarised): from 15 s (8 atoms, 324 k-points) to 97 s (32 atoms, 9 k-points, cell with vacuum) on 4 vCPUs (AMD EPYC), summing to 3.8 min.", "r²SCAN single point with band energies, 3 runs (spin-polarised, cell with vacuum): from 3.4 min (48 atoms, 36 k-points, bands at 24 k-points) to 22 min (96 atoms, 18 k-points, bands at 22 k-points) on 16 vCPUs (AMD EPYC), summing to 30 min.", "r²SCAN single point with band energies, 2 runs (8 atoms, bands at 1 k-point, spin-polarised): 5 s (5×5×5 k-mesh) and 6 s (6×6×6 k-mesh) on 4 vCPUs (AMD EPYC).", "HSE06 single point with band energies (8 atoms, 5×5×5 k-mesh, bands at 5 k-points, spin-polarised): 2.3 min on 16 vCPUs (Intel Xeon).", "HSE06 single point, with its SCF unconverged, 2 runs (64 atoms, 6 k-points, spin-polarised, cell with vacuum): 23 to 34 min each on 32 vCPUs (Intel Xeon).", "HSE06 single point, 3 runs (spin-polarised, cell with vacuum): from 16 min (32 atoms, 9 k-points) to 56 min (24 atoms, 25 k-points) on 16 vCPUs (AMD EPYC), summing to 89 min.", "Together these used 96 vCPU-hours.", "These runs were for 4 cuts of its faces together."]}}